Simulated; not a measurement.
{"formula": "Ti2VFe", "space_group": "P4/mmm", "property": "orbital make-up of the electronic states", "method": {"name": "r²SCAN, with Löwdin's projections of the states", "program": "our DFT code", "known_error": "In our tests on 61 crystals, our DFT code and VASP agreed within 0.05 eV on a centre and 1 point on a share nine times in ten, but another choice of orbitals often changes a share by 10 to 60% of itself, and typically moves a centre by 0.1 eV, or by 0.3 for an early metal's d and 0.7 for a metal's p."}, "notes": ["Our DFT code projects the states on free atoms' orbitals, made orthogonal by Löwdin's method, and our own script averages over energy, so counts and shares are approximate.", "A shell's centre is the mean energy of the middle 80% of its filled states, over all its element's atoms, and its marks are the means around their 10% and 90% points. Its count includes its share of the bonds, so a formally empty shell has one too.", "Energies are from the Fermi level, and states are counted down to −12 eV, or −17 for Ti 3d and V 3d. A shell may have gaps between its marks, so its centre is a mean and needn't be a level. Weight in a distant band can pull a mark far out, and the centre too.", "Densities of states are of both spins, and are converged to about 5%, except beside narrow peaks and in dips. Those at the Fermi level are averaged over about 0.1 eV, so beside a steep edge they take in its tail.", "The rest of the states lies in shells that aren't named, such as most elements' outer s, or in no orbital, as between the atoms. Most metals' empty p shells aren't projected on, so their neighbours' counts and shares take in part of that weight.", "The remaining notes are on the crystal's structure and ground state.", "r²SCAN puts the magnetic metals Cr, Fe and Co too low in energy beside many of their compounds, so one that has been made can seem unstable, most of all where that element is among its competing phases.", "r²SCAN can give a metal moments that are too large, or that the real one lacks, and can choose the wrong order."], "values": {"filled_shells": {"Ti 3d": {"electrons_per_atom": 2.9, "centre_eV": -1.96, "lower_mark_eV": -3.4, "upper_mark_eV": -0.7}, "V 3d": {"electrons_per_atom": 3.9, "centre_eV": -1.68, "lower_mark_eV": -3.0, "upper_mark_eV": -0.8}, "Fe 3d": {"electrons_per_atom": 7.0, "centre_eV": -1.95, "lower_mark_eV": -3.1, "upper_mark_eV": -1.1}}, "states_at_the_fermi_level_per_eV_per_atom": 0.74, "mean_states_per_eV_per_atom_in_ranges_from_the_fermi_level": {"−1.5 to 0 eV": 1.12, "−0.3 to 0 eV": 0.45, "0 to 0.3 eV": 0.94, "0 to 1.5 eV": 1.23}, "shares_at_the_fermi_level_percent": {"Ti 3d": 53, "V 3d": 24, "Fe 3d": 11, "the rest": 12}, "states_at_the_fermi_level_per_eV_per_atom_of_its_element": {"Ti 3d": 0.79, "V 3d": 0.71, "Fe 3d": 0.33}}, "structure": {"cell": {"a": 3.03, "c": 6.236}, "sites": [["Ti", "2g", 0, 0, 0.2675], ["V", "1c", 0.5, 0.5, 0], ["Fe", "1d", 0.5, 0.5, 0.5]], "relaxed_in": "r²SCAN", "starting_structure": "a calculated one from the Alexandria database"}, "ground_state": {"method": "r²SCAN", "program": "our DFT code", "energy_above_hull_meV_per_atom": 18, "magnetic_order": "antiferromagnetic"}, "notes_on_the_results": {"notes": ["Within 1.5 eV of the Fermi level the density of states, per eV and atom and averaged over about 0.1 eV, is highest (2.20) at −1.15 eV. It stays above half of that from −2.18 to −0.88 eV, which reaches beyond those 1.5 eV. Within 1.5 eV of the Fermi level it is lowest (0.41) at −0.15 eV."]}, "run_times": {"this_property": ["Our DFT code, r²SCAN single point with density of states (8 atoms, 384 k-points, 2,475-point k-mesh for the density of states, spin-polarised): 26 s on 16 vCPUs (Intel Xeon)."]}}